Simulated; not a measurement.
{"material": "amorphous In₅₁Ga₃₉Zn₁₀ oxide", "family": "amorphous oxide semiconductors", "design": {"base": "In", "second": "Zn", "second_percent": 10, "third": "Ga", "third_percent": 39, "fourth": null, "fourth_percent": 0}, "nominal_atomic_percent": {"Ga": 15.92, "In": 20.82, "O": 59.18, "Zn": 4.08}, "method": "One cell of this glass, which learned potentials quenched from the melt and DFT then relaxed. One cell's values scatter about the glass's. Springs kept the hot anions from pairing. So fast a quench leaves more disorder than a real glass has, and the composition may really crystallise or unmix. VASP then calculated the cells in r²SCAN+rVV10 at one k-point, without spin. A cell counts as relaxed if no force is over 0.15 eV/Å. A learned potential proposes how the ions follow a strain or a field, and directions in which it slides are pinned. That can leave one cell's modulus a fifth too high. The moduli are Voigt's averages, an upper bound. Neighbours are counted within 1.32 times the cation's usual distance to its three nearest anions, and their means are over the cations. The mean bond length averages each kind of bond's median. The formation energy is from the elements' crystals and molecules, whose runs had their own cutoff and k-meshes, with no correction. The electrons' responses are plain r²SCAN's. ε∞ is from our DFT code, by perturbation theory on a 3×3×3 mesh, with the cells as VASP had relaxed them. The ions' part of κ is VASP's, with Born charges from a finite field at one k-point. The spectrum is VASP's, of independent electrons on a 3×3×3 mesh, with the empty bands raised by HSE06's shift. Tauc's line is fitted where α is 30,000 to 200,000 per cm, and no gap is given where it ends well below the cells' lowest transitions. The index is at 633 nm, from our DFT code's ε∞, with that spectrum's dispersion.", "check_against_measurements": {"summary": "Against measurements on dense films and bulk glasses of oxides and oxynitrides, this method's mean error, and its root-mean-square error in a change, were: density 1% low and 5% (45 cases); Young's modulus 18% low and 21% (29 cases); index 1% high and 3% (34 cases); dielectric constant κ 3% low and 37% (76 cases); Tauc gap 13% low and 23% (31 cases, and 1 with no value). Over amorphous materials of all sorts, they were 1% high and 2% for 50 bond lengths, and 1% high and 13% for 53 coordination numbers. No formation energy or thermal conductivity was compared. Those cases had ε∞ from VASP's finite field at one k-point, so the index and κ with our DFT code's ε∞ haven't been compared with measurements.", "properties": {"density": {"bar": "met", "least_change_taken_as_resolved": "12%"}, "Young's modulus": {"bar": "missed, with an error in a change of 21% (23% among films), against a bar of 11% and 64% for predicting no change", "least_change_taken_as_resolved": "26%"}, "refractive index": {"bar": "missed, with an error in a change of 4.1% among films, against a bar of 3.5% and 19% for predicting no change", "least_change_taken_as_resolved": "7%"}, "dielectric constant κ": {"bar": "missed, with an error in a change of 37% (45% among films), against a bar of 15% and 90% for predicting no change", "least_change_taken_as_resolved": "57%"}, "mean bond length": {"bar": "missed, with an error in a change of 2.7% among films, against a bar of 2% and 22% for predicting no change", "least_change_taken_as_resolved": "4%"}, "mean coordination number": {"bar": "missed, with an error in a change of 13% (15% among films), against a bar of 10% and 69% for predicting no change", "least_change_taken_as_resolved": "17%"}}}, "atoms_in_the_cell": {"Ga": 16, "In": 20, "O": 58, "Zn": 4}, "density_g_per_cm3": 6.158, "youngs_modulus_gpa": 112.777, "mean_coordination": 4.9, "mean_bond_length_angstrom": 2.046, "formation_energy_ev_per_atom": -1.861, "static_dielectric_constant": 13.828, "refractive_index": 2.082, "bulk_modulus_gpa": 104.013, "shear_modulus_gpa": 42.742, "electronic_dielectric_constant": 4.122, "hse06_gap_between_levels_at_gamma_ev": 2.326, "failures": [], "structure_from_the_learned_potential": {"cubic_cell_side_angstrom": 10.766, "positions_angstrom": {"Ga": [[0.154, 0.485, 1.78], [1.82, 5.151, 9.241], [7.937, 0.391, 1.0], [6.389, 0.405, 9.011], [5.468, 10.758, 4.612], [7.26, 5.852, 1.581], [0.599, 7.826, 9.232], [3.486, 1.826, 4.764], [6.627, 7.983, 7.691], [2.275, 8.791, 2.14], [8.938, 9.539, 9.186], [9.322, 7.661, 6.493], [10.014, 4.61, 6.963], [7.346, 2.341, 3.517], [3.676, 0.092, 7.405], [4.775, 4.572, 4.095]], "In": [[6.508, 3.098, 6.651], [1.163, 10.173, 5.462], [0.522, 5.766, 1.394], [0.841, 7.18, 4.506], [7.01, 3.037, 10.607], [3.793, 7.807, 5.829], [8.814, 10.194, 4.304], [4.155, 5.983, 1.173], [2.137, 3.193, 1.825], [3.809, 2.877, 9.405], [9.446, 8.303, 1.599], [4.585, 0.667, 1.209], [9.12, 1.494, 7.364], [8.875, 5.985, 9.821], [3.49, 8.684, 9.676], [9.333, 5.045, 3.554], [0.154, 2.445, 4.355], [6.54, 7.438, 4.127], [0.85, 0.563, 9.366], [5.367, 5.755, 9.07]], "O": [[10.028, 10.552, 8.143], [4.864, 7.467, 7.644], [0.565, 3.769, 5.938], [2.126, 6.559, 5.904], [0.542, 9.465, 1.967], [2.312, 6.957, 1.713], [3.625, 4.911, 10.126], [4.895, 7.389, 10.402], [9.167, 9.809, 0.198], [1.117, 4.267, 0.051], [2.664, 9.474, 6.749], [8.612, 3.919, 9.681], [5.459, 3.819, 8.243], [7.362, 5.594, 3.447], [7.033, 1.212, 7.424], [2.208, 8.798, 4.059], [10.512, 7.143, 10.742], [8.587, 3.46, 6.745], [1.878, 1.368, 5.544], [5.416, 1.684, 10.078], [5.683, 7.056, 2.17], [9.709, 7.945, 8.321], [7.182, 9.417, 8.743], [6.102, 3.289, 4.592], [6.312, 10.24, 1.117], [6.984, 2.048, 1.746], [7.14, 0.693, 4.437], [4.955, 6.193, 4.917], [3.132, 2.005, 0.517], [0.18, 1.518, 0.288], [1.282, 1.492, 2.887], [7.916, 1.099, 10.015], [10.363, 6.874, 2.961], [8.982, 3.053, 3.922], [10.365, 8.751, 5.369], [7.302, 6.411, 8.452], [3.471, 9.602, 1.002], [9.085, 5.089, 1.376], [6.193, 4.916, 0.354], [0.734, 4.298, 3.022], [1.504, 9.404, 9.589], [10.686, 5.366, 8.508], [4.602, 0.947, 6.036], [9.796, 6.043, 5.703], [2.525, 4.007, 7.962], [10.765, 2.328, 8.41], [8.088, 8.631, 3.228], [4.712, 10.192, 8.744], [9.185, 0.475, 2.45], [4.34, 0.91, 3.393], [3.925, 4.337, 2.454], [7.597, 8.125, 6.099], [5.245, 8.996, 4.821], [2.651, 1.291, 8.382], [7.844, 7.321, 0.52], [10.068, 0.708, 5.415], [3.476, 3.609, 5.05], [2.174, 6.957, 9.026]], "Zn": [[10.282, 3.173, 10.179], [2.363, 4.725, 6.124], [1.505, 2.485, 7.207], [6.16, 8.393, 0.786]]}}, "structure_relaxed_by_dft": {"cubic_cell_side_angstrom": 10.746, "positions_angstrom": {"Ga": [[0.173, 0.487, 1.807], [1.818, 5.143, 9.215], [7.956, 0.409, 0.981], [6.384, 0.393, 9.006], [5.454, 10.743, 4.614], [7.251, 5.843, 1.578], [0.607, 7.824, 9.225], [3.444, 1.811, 4.723], [6.602, 7.985, 7.659], [2.299, 8.782, 2.163], [8.947, 9.519, 9.161], [9.293, 7.622, 6.48], [9.974, 4.582, 6.96], [7.336, 2.329, 3.499], [3.677, 0.1, 7.395], [4.763, 4.558, 4.075]], "In": [[6.467, 3.049, 6.624], [1.12, 10.147, 5.54], [0.518, 5.751, 1.403], [0.847, 7.175, 4.473], [7.001, 3.047, 10.565], [3.753, 7.8, 5.812], [8.788, 10.155, 4.323], [4.155, 5.976, 1.163], [2.134, 3.181, 1.814], [3.805, 2.875, 9.387], [9.432, 8.297, 1.598], [4.59, 0.669, 1.192], [9.089, 1.488, 7.406], [8.853, 5.994, 9.787], [3.484, 8.673, 9.654], [9.309, 5.041, 3.572], [0.148, 2.429, 4.362], [6.512, 7.428, 4.114], [0.862, 0.584, 9.383], [5.343, 5.749, 9.028]], "O": [[10.061, 10.519, 8.109], [4.836, 7.462, 7.621], [0.554, 3.755, 5.931], [2.086, 6.557, 5.912], [0.555, 9.441, 1.99], [2.314, 6.936, 1.754], [3.618, 4.902, 10.106], [4.885, 7.374, 10.374], [9.19, 9.806, 0.195], [1.124, 4.261, 0.057], [2.649, 9.449, 6.78], [8.594, 3.931, 9.641], [5.452, 3.804, 8.221], [7.334, 5.578, 3.455], [7.006, 1.172, 7.391], [2.222, 8.799, 4.089], [10.506, 7.133, 10.737], [8.544, 3.432, 6.733], [1.863, 1.347, 5.56], [5.418, 1.69, 10.056], [5.678, 7.057, 2.158], [9.687, 7.908, 8.313], [7.184, 9.394, 8.731], [6.087, 3.274, 4.569], [6.322, 10.235, 1.011], [6.977, 2.042, 1.718], [7.13, 0.686, 4.424], [4.917, 6.187, 4.902], [3.117, 1.984, 0.502], [0.177, 1.54, 0.322], [1.317, 1.492, 2.91], [7.951, 1.118, 9.954], [10.323, 6.863, 2.957], [8.978, 3.04, 3.875], [10.341, 8.716, 5.367], [7.279, 6.403, 8.41], [3.49, 9.579, 1.006], [9.066, 5.066, 1.377], [6.18, 4.916, 0.339], [0.741, 4.292, 3.027], [1.5, 9.402, 9.618], [10.668, 5.358, 8.496], [4.592, 0.976, 6.023], [9.752, 6.004, 5.685], [2.529, 4.003, 7.932], [0.001, 2.332, 8.415], [8.058, 8.617, 3.211], [4.713, 10.165, 8.735], [9.173, 0.465, 2.467], [4.337, 0.898, 3.363], [3.926, 4.312, 2.423], [7.581, 8.142, 6.064], [5.227, 8.979, 4.838], [2.65, 1.292, 8.384], [7.844, 7.312, 0.502], [10.032, 0.703, 5.426], [3.443, 3.598, 5.014], [2.184, 6.955, 9.006]], "Zn": [[10.256, 3.194, 10.181], [2.34, 4.721, 6.09], [1.506, 2.481, 7.201], [6.164, 8.38, 0.751]]}}, "run_times": ["r²SCAN response to a field in our DFT code, 4 runs (98 atoms): 26 to 33 s each on one H100."]}